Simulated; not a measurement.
{"material": "amorphous Ti₇₃Al₂₇ oxide", "nominal_atomic_percent": {"Al": 9.42, "O": 65.1, "Ti": 25.48}, "how_its_cells_were_made": "The learned potential PET-MAD-S 1.6 cooled 6 melts of about 102 atoms (starting temperature 3000 to 3300 K) at 67 to 74 K/ps, with its pressure corrected to DFT's, to 45% of their starting temperature, and then to 300 K in a few ps. VASP, in r²SCAN+rVV10 without spin, then relaxed each glass's atoms and volume at 0 K. Springs kept the hot anions from pairing. So fast a quench leaves more disorder than a real glass has, and the composition may really crystallise or unmix.", "cell": "Number 4 of 5. One cell's values scatter about the glass's.", "atoms_in_the_cell": {"Al": 8, "O": 64, "Ti": 26}, "structure": {"method": "A learned potential's quench, last relaxed in r²SCAN+rVV10 by our DFT code.", "cubic_cell_side_angstrom": 10.322, "positions_angstrom": {"Al": [[6.62, 7.97, 6.98], [2.99, 8.54, 1.26], [10.21, 7.28, 1.26], [0.4, 9.8, 9.9], [3.59, 5.11, 5.54], [9.42, 2.92, 5.02], [4.56, 6.08, 3.03], [4.02, 8.09, 5.62]], "O": [[1.21, 4.96, 0.46], [8.55, 6.1, 4.14], [0.05, 2.58, 9.37], [9.24, 8.37, 2.39], [8.45, 6.33, 8.86], [7.95, 3.28, 4.04], [6.69, 6.49, 6.06], [0.78, 5.15, 3.5], [9.22, 1.89, 6.46], [5.81, 7.78, 8.48], [3.32, 4.82, 2.6], [8.08, 8.83, 7.51], [4.15, 5.45, 7.17], [5.43, 2.97, 2.55], [6.68, 6.8, 0.86], [4.81, 1.06, 0.63], [2.0, 9.74, 0.29], [1.23, 0.0, 3.19], [0.47, 7.77, 4.42], [4.66, 1.01, 4.83], [2.79, 1.9, 9.86], [3.4, 6.32, 9.53], [6.28, 5.78, 3.23], [8.94, 6.04, 1.33], [9.48, 6.65, 6.66], [1.05, 7.66, 7.97], [5.86, 5.37, 9.44], [3.71, 9.39, 2.66], [6.84, 8.53, 3.0], [9.31, 2.79, 1.72], [1.88, 5.77, 6.0], [8.35, 9.68, 5.1], [3.2, 1.93, 3.03], [7.77, 1.31, 8.91], [1.66, 7.3, 1.46], [7.35, 3.78, 0.84], [2.62, 4.05, 8.32], [7.57, 4.07, 6.49], [7.41, 1.32, 1.07], [10.25, 9.84, 8.19], [5.23, 4.25, 5.03], [5.61, 8.85, 5.78], [3.19, 7.81, 7.13], [5.19, 0.21, 8.59], [7.1, 9.31, 0.39], [9.95, 8.19, 10.1], [2.82, 9.35, 5.27], [0.43, 2.48, 3.92], [9.99, 4.36, 5.85], [9.86, 0.64, 0.54], [6.77, 0.8, 3.32], [1.64, 2.72, 1.52], [9.18, 0.48, 3.02], [6.88, 1.1, 6.37], [0.53, 5.14, 8.35], [4.2, 8.84, 10.27], [4.14, 7.0, 1.6], [2.53, 0.08, 7.93], [0.36, 9.98, 5.8], [8.26, 3.8, 8.86], [4.0, 6.65, 4.6], [5.51, 2.99, 8.1], [3.83, 4.04, 0.27], [2.89, 3.58, 4.86]], "Ti": [[6.49, 0.06, 4.98], [7.7, 6.91, 2.59], [0.06, 6.08, 4.96], [8.74, 2.44, 10.23], [3.03, 0.14, 3.8], [10.09, 9.42, 4.06], [6.38, 0.43, 9.94], [4.53, 2.71, 4.18], [0.19, 1.45, 2.1], [4.48, 4.4, 8.66], [7.27, 2.67, 2.43], [2.23, 6.09, 7.77], [9.47, 7.78, 8.26], [1.55, 3.45, 9.71], [7.75, 9.85, 2.1], [1.76, 9.15, 6.98], [2.76, 5.69, 0.92], [3.57, 0.19, 9.46], [3.7, 2.42, 1.16], [7.57, 5.41, 10.28], [7.17, 2.61, 7.53], [9.3, 4.95, 7.55], [1.75, 3.68, 3.32], [5.18, 7.24, 10.0], [9.08, 0.11, 6.73], [7.01, 5.16, 5.0]]}}, "density": {"method": "The volume that VASP's r²SCAN+rVV10 gave after the learned potential's quench.", "known_error": "It was 4% from the measured density (root mean square) in 45 oxide glasses and dense films.", "g_per_cm3": 3.75}, "thermal_conductivity": {"method": "Calculated by the harmonic theory of Allen and Feldman, in r²SCAN+rVV10 without spin, by our plane-wave PAW DFT code. That relaxed the cell's atoms again at its volume, to 0.003 eV/Å, and found its force constants by perturbation theory, at 500 eV and Γ. They were interpolated to 4×4×4 wavevectors, with the long-ranged forces of the Born charges. A mode's diffusivity sums its couplings to the others by the heat flux, and we gave that sum's delta function a Gaussian's standard deviation of 1.3 meV, which is four spacings of the lower half of the modes. The modes have Bose–Einstein statistics, and the structure is frozen at every temperature. Anharmonicity, the long free paths of sound waves, any electrons' heat and a film's interfaces are left out.", "known_error": "It usually reads low, and it failed its check on films. For about 55 bulk oxide glasses at room temperature, it gave a median 0.8 of the measured value, and 0.65 to 1.1 for eight in ten. About a quarter of those were measured as diffusivities, which we multiplied by our own heat capacities. For 19 oxide and nitride films the median was 0.8 too, but that range was 0.5 to 1.6, and it predicted the changes between one laboratory's films no better than assuming none. In–Zn and In–Ga–Zn oxides read 0.45 to 0.75, and no oxide of Hf or Zr could be checked. Other temperatures are nearly unchecked, and the cold values can be much lower still, as Si₃N₄'s was at 100 K.", "at_300_k_w_per_m_k": 1.21, "along_x_y_and_z_at_300_k_w_per_m_k": [1.22, 1.25, 1.17], "by_temperature_w_per_m_k": {"100 K": 0.515, "150 K": 0.775, "200 K": 0.97, "250 K": 1.11, "300 K": 1.21, "400 K": 1.35, "500 K": 1.42, "600 K": 1.47}}, "dielectric_response": {"method": "Perturbation theory in r²SCAN+rVV10 by our DFT code, on a shifted 2×2×2 mesh, with the ions' part from the harmonic modes at Γ. One soft mode can dominate that part in a cell.", "known_error": "These weren't themselves checked against measurements. In 356 oxide cells both constants were a median 2% above those of a method in VASP, whose static constant erred by about 25% against measured oxides. That one was 1.6 to 1.8 times too high for five of nine films with much La or Zr, and only 0.4 to 0.6 of the four highest measured constants, those of Nb₂O₅, SrTa₂O₆, LaLuO₃ and a bismuth borate.", "electronic_dielectric_constant": 4.95, "static_dielectric_constant": 25.2, "mean_born_charges_e": {"Al": 3.19, "O": -2.45, "Ti": 5.04}}, "notes_on_the_results": {"remarks": ["One melt gave no relaxation. The relaxation stalled."]}, "run_times": ["r²SCAN+rVV10 relaxation, perturbation theory with a field and Allen–Feldman sums in our DFT code (98 atoms): 446 s on 16 vCPUs (AMD EPYC)."]}